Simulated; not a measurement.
{"formula": "La2ScAu3Ge4", "space_group": "P-4m2", "property": "relaxed structure and formation energy", "method": {"name": "r²SCAN", "program": "our DFT code", "known_error": "On alloys and other crystals with few anions or none in our tests, it missed measured formation enthalpies by 0.05 eV per atom and volumes by 1.5% on average. Its competing phases and elements may have used any of our builds. Put on one zero, their energies agreed within 0.13 meV per atom in nine of ten, but about one magnetic run in fifty ended in another state."}, "notes": ["A learned potential took the relaxation's first steps, and DFT finished it. No distortion of lower symmetry was looked for, except any that an order of spins or orbitals brings, so the crystal may be unstable against one.", "The values with spin–orbit coupling rest on a further run, with no atom moved. All the others leave it out. In our tests on six compounds, our DFT code and VASP differed by 0.01 eV per atom on average in the coupling's effect on the formation energy.", "The hull is built from a list of measured and predicted phases of these elements, in the same method. Most of those were relaxed by a learned potential and then loosely by DFT, which in a few left the potential's cell as it was.", "In our tests the cohesive energies of 22 transition metals missed by 0.4 eV per atom on average, and a compound carries its elements' errors in proportion.", "The states at the Fermi level are averaged over about 0.1 eV.", "A label such as Au1 counts that element's sites, in the structure's order.", "The formation energy is relative to double hcp La, hcp Sc (ferromagnetic in r²SCAN, unlike the real metal; the moments lower that metal by about 40 meV per Sc atom), fcc Au and diamond Ge.", "Our list of phases has no other structure of this formula, so none was compared."], "values": {"formation_energy_eV_per_atom": -0.747, "energy_above_hull_meV_per_atom": 75, "cohesive_energy_eV_per_atom": 4.51, "band_gap_eV": 0.0, "states_at_fermi_level_per_eV_per_atom": 0.23, "unenhanced_sommerfeld_coefficient_mJ_per_K2_per_mol_of_atoms": 0.54, "density_g_per_cm3": 9.26, "volume_Å3_per_atom": 21.6, "magnetic_order": "none", "formation_energy_with_spin_orbit_eV_per_atom": -0.766, "band_gap_with_spin_orbit_eV": 0.0, "states_at_fermi_level_with_spin_orbit_per_eV_per_atom": 0.21, "dimensions_of_bonding": 3, "is_polar": false, "nearest_neighbours_Å": {"Au–Ge": 2.55, "Sc–Ge": 2.72, "La–Au": 3.37}, "neighbours": {"La": "6 Au (4 at 3.37 and 2 at 3.64 Å), 8 Ge (4 at 3.40 and 4 at 3.42 Å) and 2 Sc at 3.64 Å", "Sc": "4 Ge at 2.72 Å, 4 Au at 3.14 Å and 4 La at 3.64 Å", "Au1": "4 Ge at 2.72 Å, 4 Sc at 3.14 Å and 4 La at 3.64 Å", "Au2": "5 Ge (1 at 2.55 and 4 at 2.61 Å) and 4 La at 3.37 Å", "Ge1 and Ge2": "4 Au at 2.61 Å, 4 Ge at 3.14 Å and 4 La at 3.42 Å", "Ge3": "3 Au (1 at 2.55 and 2 at 2.72 Å), 2 Sc at 2.72 Å and 4 La at 3.40 Å"}, "lowest_mixture_of_other_formulas": [{"formula": "LaAuGe", "space_group": "P6_3mc", "share_of_atoms": 0.6, "formation_energy_eV_per_atom": -0.977, "structure_is_from": "the Materials Project"}, {"formula": "ScAuGe", "space_group": "P6_3mc", "share_of_atoms": 0.3, "formation_energy_eV_per_atom": -0.786, "structure_is_from": "the Materials Project"}, {"formula": "Ge", "share_of_atoms": 0.1}], "energy_above_that_mixture_meV_per_atom": 75}, "structure": {"cell": {"a": 4.434, "c": 10.987}, "sites": [["La", "2g", 0, 0.5, 0.2633], ["Sc", "1a", 0, 0, 0], ["Au", "1b", 0.5, 0.5, 0], ["Au", "2g", 0, 0.5, 0.6252], ["Ge", "1c", 0.5, 0.5, 0.5], ["Ge", "1d", 0, 0, 0.5], ["Ge", "2g", 0, 0.5, 0.8573]], "relaxed_in": "r²SCAN", "before_relaxation": {"source": "a calculated one from the Alexandria database", "space_group": "P-4m2", "cell": {"a": 4.451, "c": 11.126}, "sites": [["La", "2g", 0, 0.5, 0.2613], ["Sc", "1a", 0, 0, 0], ["Au", "1b", 0.5, 0.5, 0], ["Au", "2g", 0, 0.5, 0.6286], ["Ge", "1c", 0.5, 0.5, 0.5], ["Ge", "1d", 0, 0, 0.5], ["Ge", "2g", 0, 0.5, 0.8579]]}}, "notes_on_the_results": {"notes": ["No lower state came from starting with parallel spins.", "It has no gap, as the valence and conduction bands overlap, by at least 0.28 eV.", "With spin–orbit coupling it has no gap, as the valence and conduction bands overlap by at least 0.27 eV. Without it there is none, as they overlap by at least 0.28 eV. The two overlaps come from different k-points, so a change in them needn't all be the coupling's."]}, "run_times": {"relaxation_and_ground_state": ["The learned potential PET-MAD, first guess at the structure, which DFT may not use (10 atoms): 10 s on 4 vCPUs (Intel Xeon).", "Our DFT code, r²SCAN single point, 5 runs (10 atoms): from 15 s (144 k-points, light settings) to 32 s (384 k-points) on 4 vCPUs (AMD EPYC), summing to 1.9 min.", "Our DFT code, r²SCAN relaxation (10 atoms, 196 k-points, 5 steps): 15 s on 16 vCPUs (AMD EPYC).", "Our DFT code, r²SCAN single point with band energies, 2 runs (10 atoms, 196 k-points): 13 s (bands at 121 k-points) and 20 s (bands at 336 k-points) on 16 vCPUs (AMD EPYC).", "Our DFT code, r²SCAN single point with band energies, 2 runs (10 atoms, 196 k-points): 28 s (bands at 29 k-points) and 33 s (bands at 36 k-points) on 4 vCPUs (AMD EPYC).", "Our DFT code, r²SCAN single point with density of states (10 atoms, 147 k-points, 1,176-point k-mesh for the density of states): 15 s on 16 vCPUs (AMD EPYC).", "Our DFT code, r²SCAN+SOC single point with density of states (10 atoms, 147 k-points, 1,176-point k-mesh for the density of states): 46 s on 16 vCPUs (AMD EPYC).", "Our DFT code, r²SCAN+SOC single point with band energies (10 atoms, 147 k-points, bands at 13 k-points): 20 s on 16 vCPUs (AMD EPYC).", "Together these used 47 vCPU-minutes."]}}